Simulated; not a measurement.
{"layers_of": "C", "formula": "C", "series": "Only the coverage changes.", "face": "NiSi(010)", "about": "Part of a network of reactions for the thermal atomic layer deposition of NiSi on itself. The slab was cut from the crystal at rev-vdW-DF2's lattice (a = 5.156, b = 3.364, c = 5.600 Å), and is 6.7 Å thick, with its lowest 40% of atoms held and Ni and Si outermost. In rev-vdW-DF2 its surface energy is 16% above that of the lowest face that was tried, (111), at chemical potentials midway between those of the film's equilibria with its two neighbouring solids. In rev-vdW-DF2's tests of this slab with Cl, CO and an adatom, a finer k-mesh than the energies' moved an energy of adsorption by up to 0.01 eV (0.9%), a wider cell (where the site was the same) by 0.05 eV (3.9%), and more held layers by 0.03 eV (2.3%), where the percentages are of those energies' mean size. Large adsorbates in the wide cell also shift the top atoms sideways, by up to 0.5 Å, which those tests don't cover. ", "method": "Plane-wave PAW DFT in our DFT code. rev-vdW-DF2 made the structures and vibrations, from starts that learned potentials proposed, and r²SCAN+rVV10, optB88-vdW and RPBE are single points on those structures. optB88-vdW is close kin to rev-vdW-DF2, so their agreement shows little. RPBE has no dispersion, so it binds large fragments too weakly, to the slab and to each other. A star marks what is adsorbed. Energies are electronic, with no zero-point energy unless they say so. PET-MAD ran with D3 dispersion. The slab is Ni40Si40, with its lowest 32 atoms held, in a cell of 1.16 nm² by 22.5 Å, with a dipole correction. Its k-mesh is 2×2 shifted for structures and 3×3 shifted for energies, which are extrapolated from a Gaussian smearing of 0.2 eV. Each energy had a search for lower electronic states. rev-vdW-DF2's also tested for a magnet, and the other methods have spin only where it found one. Each layer is the lowest that was found with every copy whole and touching the slab, and with no atom of the slab over about 1.8 Å from its site. It has to repeat with the cell, so an order that doesn't fit is missed. Copies may not come within bonding distance, of about 1.25 single bonds, except by metal, Si or B atoms, or as bare P. Nothing here tests a layer against breaking up, or against a compound of the film.", "known_errors": ["Against 9 binding energies of H, O and small molecules on Ru, Rh and Ir, derived from measurements, the mean absolute error was 0.33 eV (29% of the mean size) in rev-vdW-DF2, 0.49 (43%) in r²SCAN+rVV10, 0.33 (29%) in optB88-vdW and 0.29 (25%) in RPBE. In rev-vdW-DF2, all of them were too strong. RPBE's error is mostly that of NH₃ and two alkanes, which it binds too weakly or not at all. In rev-vdW-DF2, 7 differences between them of over 0.2 eV (0.61 on average) were 25% off, and 100% had the right sign. So rev-vdW-DF2 missed our pass mark (0.2 eV and 25%, with differences under 50% off and 85% right in sign). Trends between faces are barely tested. No measured case had a halogen, a precursor or a large ligand, or was on Mo or a compound.", "Against the 7 densest layers seen in vacuum on Ru and Rh, the mean absolute error was 0.10 of a layer (17% of the mean size) in rev-vdW-DF2, 0.14 (23%) in r²SCAN+rVV10, 0.10 (17%) in optB88-vdW and 0.08 (14%) in RPBE. Ours end where one more molecule binds by under 30 kT, partly at assumed temperatures, and Cl's and Br's were 56% and 31% too dense in rev-vdW-DF2, though slow sticking may limit the measured ones. Against 2 measured falls of binding with coverage on Ru, the mean absolute error was 0.18 eV (41% of the mean size) in rev-vdW-DF2, 0.15 (34%) in r²SCAN+rVV10, 0.18 (40%) in optB88-vdW and 0.07 (16%) in RPBE. So rev-vdW-DF2 met our pass mark (20% in the layers, and 0.2 eV and 50% in the falls). No measured case was of a large ligand, or on Mo or a compound.", "For 42 random fragments and faces, a search twice as long from another seed differed by 0.010 eV a copy on average over 216 counts (4% of their mean change with coverage), and 0.24 at worst, where no atom of the slab had moved by over 0.8 Å. Where one had, it was 0.037 eV a copy on average over 69 counts (11% of their mean change with coverage), and 0.23 at worst.", "In 54 random cases with no spin in the narrower cells, VASP's r²SCAN+rVV10 gave the changes in a copy's mean energy with coverage within 0.011 eV of this program's on average (2.4% of their mean size), and 0.05 eV at worst."], "search": "At each count the learned potential PET-MAD began 64 to 112 relaxations, of ordered and random arrangements and of changes to the lowest. Another learned potential also ranked the lowest, with short anneals. DFT relaxed up to 4 of each count, and a lower one may exist.", "reaction": "CH4(g) → C* + 2 H2(g)", "how_to_read": "A further copy's energy is the mean for those added since the row before. Structures have z from the clean slab's highest atom. Only the last listed copy vibrates, with everything else still, and it needn't be a typical one.", "clean_face_in_rev-vdW-DF2": {"sides_Å": [[11.2, 0.0], [-5.6, 10.31]], "repeats_of_its_smallest_cell": 4, "work_function_eV": 5.01, "highest_atoms_Å": "Si 0.46 4.22 -1.63; Si 6.07 4.22 -1.63; Si 0.46 9.38 -1.63; Si 6.07 9.37 -1.63; Si 2.33 1.64 -1.63; Si 7.93 1.64 -1.63; Si 2.33 6.80 -1.62; Si -3.27 6.80 -1.63; Ni 4.52 2.54 -1.64; Ni -1.08 2.54 -1.64; Ni 4.52 7.70 -1.64; Ni -1.08 7.70 -1.64; Ni 3.88 5.13 -1.64; Ni -1.72 5.12 -1.64; Ni 3.88 10.28 -1.64; Ni -1.72 10.28 -1.65; Si 5.20 0.91 -0.01; Si -0.39 0.91 -0.01; Si 5.21 6.07 -0.01; Si -0.39 6.07 -0.01; Si 3.19 3.49 0.00; Si 8.79 3.49 0.00; Si 3.19 8.65 0.00; Si -2.41 8.65 0.00; Ni 1.06 2.65 -0.09; Ni 6.66 2.65 -0.09; Ni 1.06 7.81 -0.09; Ni 6.66 7.81 -0.09; Ni 1.74 0.07 -0.09; Ni 7.34 0.07 -0.09; Ni 1.74 5.23 -0.09; Ni 7.34 5.23 -0.09"}, "layers": [{"copies": 1, "per_nm²": 0.9, "each_further_copy_eV": {"rev-vdW-DF2": 1.79, "r²SCAN+rVV10": 1.84, "optB88-vdW": 1.79, "RPBE": 2.12, "range": "0.33 eV, 18% of their mean size (0.05 eV without RPBE)", "signs": "agree"}, "in_rev-vdW-DF2": {"copies_by_their_bonds": {"C to 2 Ni and 2 Si": 1}, "bonds_to_the_slab_Å": {"C–Ni": "1.94 to 2.17", "C–Si": "1.81 to 1.82"}, "mean_bader_charge_e": -1.86, "work_function_eV": 5.04, "largest_move_of_a_slab_atom_Å": 0.25, "the_last_copy's_wavenumbers_cm-1": "373 486 821", "structure_Å": "C 3.65 5.12 0.47"}}, {"copies": 4, "per_nm²": 3.5, "each_further_copy_eV": {"rev-vdW-DF2": 1.81, "r²SCAN+rVV10": 1.88, "optB88-vdW": 1.8, "RPBE": 2.09, "range": "0.29 eV, 15% of their mean size (0.08 eV without RPBE)", "signs": "agree"}, "mean_of_all_copies_eV": {"rev-vdW-DF2": 1.8, "r²SCAN+rVV10": 1.87, "optB88-vdW": 1.8, "RPBE": 2.1}, "in_rev-vdW-DF2": {"copies_by_their_bonds": {"C to 2 Ni and 2 Si": 4}, "bonds_to_the_slab_Å": {"C–Ni": "1.96 to 2.18", "C–Si": "1.81 to 1.84"}, "to_the_nearest_other_copy_Å": "5.16", "mean_bader_charge_e": -1.84, "work_function_eV": 5.16, "largest_move_of_a_slab_atom_Å": 0.19, "the_last_copy's_wavenumbers_cm-1": "367 474 803", "structure_Å": "C -1.94 5.15 0.46; C 3.66 5.15 0.46; C 3.66 10.30 0.46; C -1.94 10.30 0.46"}}, {"copies": 6, "per_nm²": 5.2, "each_further_copy_eV": {"rev-vdW-DF2": 2.48, "r²SCAN+rVV10": 2.64, "optB88-vdW": 2.43, "RPBE": 2.86, "range": "0.43 eV, 17% of their mean size (0.21 eV without RPBE)", "signs": "agree"}, "mean_of_all_copies_eV": {"rev-vdW-DF2": 2.03, "r²SCAN+rVV10": 2.13, "optB88-vdW": 2.01, "RPBE": 2.35}, "in_rev-vdW-DF2": {"copies_by_their_bonds": {"C to 2 Ni and 2 Si": 6}, "bonds_to_the_slab_Å": {"C–Ni": "1.90 to 2.21", "C–Si": "1.79 to 1.84"}, "to_the_nearest_other_copy_Å": "3.01 to 3.02", "mean_bader_charge_e": -1.87, "work_function_eV": 5.2, "largest_move_of_a_slab_atom_Å": 0.45, "the_last_copy's_wavenumbers_cm-1": "316 497 837", "structure_Å": "C 9.20 0.04 0.36; C 3.60 0.04 0.36; C 4.93 7.65 0.41; C -0.67 7.65 0.41; C 3.57 4.96 0.55; C -2.03 4.96 0.55"}}, {"copies": 8, "per_nm²": 6.9, "each_further_copy_eV": {"rev-vdW-DF2": 2.5, "r²SCAN+rVV10": 2.62, "optB88-vdW": 2.45, "RPBE": 2.94, "range": "0.49 eV, 19% of their mean size (0.17 eV without RPBE)", "signs": "agree"}, "mean_of_all_copies_eV": {"rev-vdW-DF2": 2.15, "r²SCAN+rVV10": 2.25, "optB88-vdW": 2.12, "RPBE": 2.5}, "in_rev-vdW-DF2": {"copies_by_their_bonds": {"C to 2 Ni and 2 Si": 8}, "bonds_to_the_slab_Å": {"C–Ni": "1.88 to 2.11", "C–Si": "1.81 to 1.82"}, "to_the_nearest_other_copy_Å": "2.92 to 2.93", "mean_bader_charge_e": -1.87, "work_function_eV": 5.15, "largest_move_of_a_slab_atom_Å": 0.46, "the_last_copy's_wavenumbers_cm-1": "320 580 832", "structure_Å": "C 4.89 7.59 0.38; C -0.71 7.59 0.38; C 4.89 2.43 0.38; C -0.71 2.43 0.38; C 3.51 5.01 0.40; C -2.09 5.01 0.40; C -2.09 10.17 0.40; C 3.51 10.17 0.40"}}, {"copies": 10, "per_nm²": 8.7, "mean_of_all_copies_eV": {"rev-vdW-DF2": 2.31, "r²SCAN+rVV10": 2.42, "optB88-vdW": 2.28, "RPBE": 2.65}, "in_rev-vdW-DF2": {"copies_by_their_bonds": {"C to 2 Ni and 2 Si": 8, "C to 3 Ni and 2 Si": 2}, "bonds_to_the_slab_Å": {"C–Ni": "1.84 to 2.32", "C–Si": "1.78 to 1.95"}, "to_the_nearest_other_copy_Å": "2.52 to 3.06", "mean_bader_charge_e": -1.84, "work_function_eV": 4.97, "largest_move_of_a_slab_atom_Å": 1.26, "the_last_copy_is_bonded": "C to 2 Ni and 2 Si", "the_last_copy's_wavenumbers_cm-1": "387 491 820", "structure_Å": "C -2.05 4.55 0.50; C 3.36 10.34 0.24; C 3.42 4.85 0.59; C -2.14 10.18 0.51; C 6.44 5.27 0.12; C -0.93 7.37 0.39; C 5.56 2.37 0.50; C 0.88 9.79 0.11; C 4.74 7.76 0.49; C 2.31 2.10 0.26"}}, {"copies": 12, "per_nm²": 10.4, "mean_of_all_copies_eV": {"rev-vdW-DF2": 2.39, "r²SCAN+rVV10": 2.52, "optB88-vdW": 2.36, "RPBE": 2.73}, "in_rev-vdW-DF2": {"copies_by_their_bonds": {"C to 2 Ni and 2 Si": 11, "C to 2 Ni and 3 Si": 1}, "bonds_to_the_slab_Å": {"C–Ni": "1.81 to 2.35", "C–Si": "1.78 to 2.08"}, "to_the_nearest_other_copy_Å": "2.69 to 3.22", "copies_under_a_slab_atom": 3, "mean_bader_charge_e": -1.84, "work_function_eV": 5.08, "largest_move_of_a_slab_atom_Å": 1.38, "the_last_copy_is_bonded": "C to 2 Ni and 2 Si", "the_last_copy's_wavenumbers_cm-1": "415 619 779", "structure_Å": "C -1.50 4.08 1.25; C 4.66 2.38 0.46; C 3.27 5.24 0.55; C 5.38 7.60 0.45; C -0.20 7.02 1.05; C -2.40 9.61 0.62; C 3.90 10.36 0.82; C 0.59 10.24 0.04; C 1.70 2.63 -0.28; C -3.24 6.87 0.17; C 2.31 7.73 0.06; C 6.36 4.66 0.13"}}, {"copies": 13, "per_nm²": 11.3, "mean_of_all_copies_eV": {"rev-vdW-DF2": 2.47, "r²SCAN+rVV10": 2.59, "optB88-vdW": 2.43, "RPBE": 2.83}, "in_rev-vdW-DF2": {"copies_by_their_bonds": {"C to 2 Ni and 2 Si": 12, "C to 2 Ni and 1 Si": 1}, "bonds_to_the_slab_Å": {"C–Ni": "1.77 to 2.23", "C–Si": "1.76 to 1.95"}, "to_the_nearest_other_copy_Å": "2.60 to 2.98", "copies_under_a_slab_atom": 2, "mean_bader_charge_e": -1.77, "work_function_eV": 5.06, "largest_move_of_a_slab_atom_Å": 1.37, "the_last_copy_is_bonded": "C to 2 Ni and 2 Si", "the_last_copy's_wavenumbers_cm-1": "366 596 903", "structure_Å": "C 0.53 9.49 0.26; C -1.31 4.47 1.55; C -2.50 9.59 0.73; C -3.36 6.87 0.11; C 3.49 4.90 0.40; C -0.86 2.17 0.13; C 3.57 9.93 0.43; C 5.29 7.47 0.48; C 4.88 2.05 0.39; C 1.81 2.35 0.07; C 6.51 4.63 0.06; C 7.65 1.80 1.47; C 2.16 7.23 0.25"}}, {"copies": 14, "per_nm²": 12.1, "mean_of_all_copies_eV": {"rev-vdW-DF2": 2.54, "r²SCAN+rVV10": 2.67, "optB88-vdW": 2.5, "RPBE": 2.91}, "in_rev-vdW-DF2": {"copies_by_their_bonds": {"C to 2 Ni and 2 Si": 12, "C to 1 Ni and 2 Si": 1, "C to 2 Ni and 1 Si": 1}, "bonds_to_the_slab_Å": {"C–Ni": "1.79 to 2.28", "C–Si": "1.77 to 1.90"}, "to_the_nearest_other_copy_Å": "2.57 to 2.97", "copies_under_a_slab_atom": 5, "mean_bader_charge_e": -1.76, "work_function_eV": 4.87, "largest_move_of_a_slab_atom_Å": 1.34, "the_last_copy_is_bonded": "C to 2 Ni and 1 Si", "the_last_copy's_wavenumbers_cm-1": "390 546 739", "structure_Å": "C 2.05 7.52 0.00; C 0.71 9.76 0.15; C -2.22 5.10 0.61; C -2.20 9.97 0.37; C -3.54 7.31 0.00; C 3.05 4.73 0.56; C -0.48 2.58 0.44; C 5.01 2.24 1.03; C 2.00 1.99 0.09; C 4.90 7.45 0.59; C 7.65 2.29 0.04; C 3.43 10.28 0.46; C 6.19 4.75 0.12; C -5.06 9.99 1.49"}}, {"copies": 16, "per_nm²": 13.9, "mean_of_all_copies_eV": {"rev-vdW-DF2": 2.69, "r²SCAN+rVV10": 2.83, "optB88-vdW": 2.65, "RPBE": 3.06}, "in_rev-vdW-DF2": {"copies_by_their_bonds": {"C to 2 Ni and 2 Si": 13, "C to 2 Ni and 1 Si": 2, "C to 1 Ni and 2 Si": 1}, "bonds_to_the_slab_Å": {"C–Ni": "1.76 to 2.28", "C–Si": "1.76 to 1.99"}, "to_the_nearest_other_copy_Å": "2.48 to 2.87", "copies_under_a_slab_atom": 4, "mean_bader_charge_e": -1.73, "work_function_eV": 5.07, "largest_move_of_a_slab_atom_Å": 1.45, "the_last_copy_is_bonded": "C to 2 Ni and 2 Si", "the_last_copy's_wavenumbers_cm-1": "313 587 884", "structure_Å": "C -2.02 4.99 0.55; C 3.10 9.58 1.57; C 7.53 2.27 0.09; C 3.42 4.56 0.16; C -2.03 10.12 0.35; C -0.39 7.58 0.56; C 6.45 4.56 -0.09; C 4.99 2.24 1.34; C 2.02 7.11 0.17; C -3.30 7.40 1.42; C 0.87 10.01 -0.09; C 4.99 7.23 0.51; C 1.97 1.90 0.11; C -0.82 2.00 0.52; C 0.86 4.66 1.43; C 0.31 -0.64 0.26"}}], "denser_layers": "With 17 copies PET-MAD's relaxations left no such layer: two copies came within bonding distance (32 starts). DFT didn't try that count. So the last row is where the search ended, and a real layer may saturate before or after it.", "lower_structures": ["In rev-vdW-DF2, with 14 in the cell, a start in which two copies came within bonding distance ended 0.83 eV a cell lower, so that layer is at best metastable.", "In rev-vdW-DF2, with 16 in the cell, a start in which one of the slab's atoms left its site ended 0.79 eV a cell lower, so that layer is at best metastable."], "whether_the_methods_agree_on_further_copies": {"margin_eV": 0.05, "on_each_member's_sign": {"agree": 4, "disagree": 0}, "on_each_pair's_order": {"agree": 4, "disagree": 0, "too_close_to_tell": 2}}, "doubts": ["Some of these results are doubtful; see the notes after them."], "notes_on_the_results": {"doubts": ["With 10, 12, 13, 14, 16 in the cell, atoms of the slab move by up to 1.4 Å, which the listed structures don't show. So those energies include a lifting of atoms or a rebuilding of the face, which wasn't searched for itself. They can lie several eV a cell above the lowest, so no further copy's energy is listed between such a row and the next."]}, "run_times": ["a search for a fragment's layers with the learned potential PET-MAD (100 atoms): 3,123 s on 16 vCPUs (AMD EPYC).", "anneals by molecular dynamics, and relaxations with a learned potential, and not DFT, 9 runs (81 to 96 atoms): 91 to 149 s each on one shared H100.", "relaxations with a learned potential, and not DFT, 9 runs (81 to 96 atoms): 1 to 3 s each on one shared H100.", "rev-vdW-DF2 relaxation of a slab in our DFT code, 36 runs (80 to 96 atoms): 40 to 407 s each on 16 vCPUs (AMD EPYC, Intel Xeon).", "rev-vdW-DF2 single point on a slab in our DFT code, with a search for lower electronic states, 11 runs (80 to 96 atoms): 25 to 793 s each on 16 vCPUs (AMD EPYC, Intel Xeon).", "r²SCAN+rVV10 single point on a slab in our DFT code, with a search for lower electronic states, 10 runs (80 to 96 atoms): 121 to 435 s each on 16 vCPUs (AMD EPYC, Intel Xeon).", "optB88-vdW single point on a slab in our DFT code, with a search for lower electronic states, 10 runs (80 to 96 atoms): 37 to 180 s each on 16 vCPUs (AMD EPYC, Intel Xeon).", "RPBE single point on a slab in our DFT code, with a search for lower electronic states, 10 runs (80 to 96 atoms): 28 to 98 s each on 16 vCPUs (AMD EPYC, Intel Xeon).", "rev-vdW-DF2 force constants of an adsorbate by finite differences in our DFT code, 9 runs (81 to 96 atoms): 63 to 383 s each on 16 vCPUs (AMD EPYC, Intel Xeon)."]}